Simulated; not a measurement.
{"formula": "Ba4Pd3Cu", "space_group": "Pmm2", "property": "orbital make-up of the electronic states", "method": {"name": "r²SCAN, with Löwdin's projections of the states", "program": "our DFT code", "known_error": "In our tests on 61 crystals, our DFT code and VASP agreed within 0.05 eV on a centre and 1 point on a share nine times in ten, but another choice of orbitals often changes a share by 10 to 60% of itself, and typically moves a centre by 0.1 eV, or by 0.3 for an early metal's d and 0.7 for a metal's p."}, "notes": ["Our DFT code projects the states on free atoms' orbitals, made orthogonal by Löwdin's method, and our own script averages over energy, so counts and shares are approximate.", "A shell's centre is the mean energy of the middle 80% of its filled states, over all its element's atoms, and its marks are the means around their 10% and 90% points. Its count includes its share of the bonds, so a formally empty shell has one too.", "Energies are from the Fermi level, and states are counted down to −12 eV, or −17 for Ba 5p. A shell may have gaps between its marks, so its centre is a mean and needn't be a level. Weight in a distant band can pull a mark far out, and the centre too.", "Densities of states are of both spins, and are converged to about 5%, except beside narrow peaks and in dips. Those at the Fermi level are averaged over about 0.1 eV, so beside a steep edge they take in its tail.", "The rest of the states lies in shells that aren't named, such as most elements' outer s, or in no orbital, as between the atoms. Most metals' empty p shells aren't projected on, so their neighbours' counts and shares take in part of that weight.", "The empty d shell of Ba is projected on for the shares, and not for the counts.", "The d shell of Ba is wide enough to take in part of the neighbours' states, so its weight at the Fermi level can be too high.", "These states are calculated without spin–orbit coupling, which would split Ba 5p."], "structure": {"cell": {"a": 4.46, "b": 4.671, "c": 11.955}, "sites": [["Ba", "1a", 0, 0, 0], ["Ba", "1b", 0, 0.5, 0.2818], ["Ba", "1c", 0.5, 0, 0.5039], ["Ba", "1d", 0.5, 0.5, 0.77], ["Pd", "1a", 0, 0, 0.7117], ["Pd", "1b", 0, 0.5, 0.565], ["Pd", "1c", 0.5, 0, 0.1921], ["Cu", "1d", 0.5, 0.5, 0.0868]], "relaxed_in": "r²SCAN", "starting_structure": "a calculated one from the Alexandria database"}, "values": {"filled_shells": {"Ba 5p": {"electrons_per_atom": 6.0, "centre_eV": -14.12, "lower_mark_eV": -14.4, "upper_mark_eV": -13.8}, "Pd 4d": {"electrons_per_atom": 9.7, "centre_eV": -2.68, "lower_mark_eV": -3.3, "upper_mark_eV": -1.9}, "Cu 3d": {"electrons_per_atom": 9.9, "centre_eV": -2.81, "lower_mark_eV": -3.4, "upper_mark_eV": -2.1}}, "states_at_the_fermi_level_per_eV_per_atom": 0.44, "mean_states_per_eV_per_atom_in_ranges_from_the_fermi_level": {"−1.5 to 0 eV": 0.45, "−0.3 to 0 eV": 0.35, "0 to 0.3 eV": 0.59, "0 to 1.5 eV": 0.9}, "shares_at_the_fermi_level_percent": {"Ba 5d": 57, "Pd 4d": 7, "Cu 3d": 1, "the rest": 36}, "states_at_the_fermi_level_per_eV_per_atom_of_its_element": {"Ba 5d": 0.5, "Pd 4d": 0.079, "Cu 3d": 0.04}}, "ground_state": {"method": "r²SCAN", "program": "our DFT code", "energy_above_hull_meV_per_atom": 19, "magnetic_order": "none"}, "notes_on_the_results": {"notes": ["Within 1.5 eV of the Fermi level the density of states, per eV and atom and averaged over about 0.1 eV, is highest (1.40) at +1.45 eV. Within 1.5 eV of the Fermi level it is lowest (0.088) at −0.45 eV."]}, "run_times": {"this_property": ["Our DFT code, r²SCAN single point with density of states, 2 runs (8 atoms, 192 k-points, 1,260-point k-mesh for the density of states): 55 to 69 s each on 16 vCPUs (AMD EPYC).", "Of these, the runs added for the analysis of the shells (methods run: r²SCAN) used 15 vCPU-minutes.", "Of these, the runs added for the analysis of the Fermi level (methods run: r²SCAN) used 18 vCPU-minutes.", "A calculation may also rest on runs that weren't added for it."]}}